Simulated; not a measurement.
{"formula": "V2MnIr", "space_group": "F-43m", "property": "orbital make-up of the electronic states", "method": {"name": "r²SCAN, with Löwdin's projections of the states", "program": "our DFT code", "known_error": "In our tests on 61 crystals, our DFT code and VASP agreed within 0.05 eV on a centre and 1 point on a share nine times in ten, but another choice of orbitals often changes a share by 10 to 60% of itself, and typically moves a centre by 0.1 eV, or by 0.3 for an early metal's d and 0.7 for a metal's p."}, "notes": ["Our DFT code projects the states on free atoms' orbitals, made orthogonal by Löwdin's method, and our own script averages over energy, so counts and shares are approximate.", "A shell's centre is the mean energy of the middle 80% of its filled states, over all its element's atoms, and its marks are the means around their 10% and 90% points. Its count includes its share of the bonds, so a formally empty shell has one too.", "Energies are from the Fermi level, and states are counted down to −12 eV, or −17 for V 3d. A shell may have gaps between its marks, so its centre is a mean and needn't be a level. Weight in a distant band can pull a mark far out, and the centre too.", "Densities of states are of both spins, and are converged to about 5%, except beside narrow peaks and in dips. Those at the Fermi level are averaged over about 0.1 eV, so beside a steep edge they take in its tail.", "These states are calculated without spin–orbit coupling, which would split Ir 5d.", "The remaining notes are on the crystal's structure and ground state.", "r²SCAN can give a metal moments that are too large, or that the real one lacks, and can choose the wrong order.", "r²SCAN's large moments on V made several metals' volumes over 5% too large in our tests."], "caution": "Some of these results are doubtful; see the notes after them.", "values": {"filled_shells": {"V 3d": {"electrons_per_atom": 3.9, "centre_eV": -2.08, "lower_mark_eV": -4.6, "upper_mark_eV": -0.7}, "Mn 3d": {"electrons_per_atom": 5.6, "centre_eV": -2.86, "lower_mark_eV": -4.8, "upper_mark_eV": -1.1}, "Ir 5d": {"electrons_per_atom": 8.0, "centre_eV": -3.76, "lower_mark_eV": -5.0, "upper_mark_eV": -1.4}}, "states_at_the_fermi_level_per_eV_per_atom": 0.095, "mean_states_per_eV_per_atom_in_ranges_from_the_fermi_level": {"−1.5 to 0 eV": 1.01, "−0.3 to 0 eV": 0.082, "0 to 0.3 eV": 0.28, "0 to 1.5 eV": 1.03}, "shares_at_the_fermi_level_percent": {"V 3d": 40, "Mn 3d": 13, "Ir 5d": 6, "the rest": 41}, "states_at_the_fermi_level_per_eV_per_atom_of_its_element": {"V 3d": 0.076, "Mn 3d": 0.051, "Ir 5d": 0.022}}, "structure": {"cell": {"a": 6.022}, "sites": [["V", "4a", 0, 0, 0], ["V", "4c", 0.25, 0.25, 0.25], ["Mn", "4b", 0.5, 0.5, 0.5], ["Ir", "4d", 0.75, 0.75, 0.75]], "relaxed_in": "r²SCAN", "starting_structure": "a calculated one from the Open Quantum Materials Database"}, "ground_state": {"method": "r²SCAN", "program": "our DFT code", "energy_above_hull_meV_per_atom": 0, "magnetic_order": "ferrimagnetic"}, "notes_on_the_results": {"notes": ["Within 1.5 eV of the Fermi level the density of states, per eV and atom and averaged over about 0.1 eV, is highest (2.03) at −1.45 eV. It stays above half of that from −2.12 to −0.63 eV, which reaches beyond those 1.5 eV. Within 1.5 eV of the Fermi level it is lowest (0.070) at −0.10 eV.", "The rest of the states lies in shells that aren't named, such as most elements' outer s, or in no orbital, as between the atoms. At the Fermi level it is so large that the named shells are a poor description. Most metals' empty p shells aren't projected on, so their neighbours' counts and shares take in part of that weight."]}, "run_times": {"this_property": ["Our DFT code, r²SCAN single point with density of states (4 atoms, 10×10×10 k-mesh, 19×19×19 k-mesh for the density of states, spin-polarised): 55 s on 4 vCPUs (Intel Xeon)."]}}